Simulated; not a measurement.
{"material": "amorphous SiO₂/largely crystalline HfO₂ with an oxide layer of 75% Nb and 25% B", "family": "dipole layers between amorphous silica and largely crystalline hafnia", "design": {"dopant": "Nb", "codopant": "B", "share": 25}, "added_cations_1e14_per_cm2": {"B": 1.81, "Nb": 5.44}, "method": "Learned potentials made this structure. NEP89 quenched the two films, and PET-MAD relaxed them, and then, with every mass set to 25 u, melted the middle of the stack at 5000 K, held it at 3200 K for 4.5 ps, cooled it to 1400 K in 9 ps and then to 100 K, and relaxed it. r²SCAN at 500 eV (PAW, Γ point, dipole correction) then relaxed it for up to 12 steps, towards 0.12 eV/Å. Atoms tagged 0 stayed where the potentials put them, and those tagged 2 moved as one body. The undoped stacks' and crystalline oxides' values were calculated beforehand in the DFT code, with the same PAW files. A threshold shift is the vacuum step of a blank, which is the same stack with a layer of HfO₂, less this stack's.", "check_against_measurements": "This method missed its check: for six elements, differences between mean shifts were 0.32 V off, where 0.25 was allowed and predicting no change gives 0.44. That supports a large change's direction, and not its size. The other quantities are unchecked. No measured shift was compared for B. No measured shift was compared for Nb.", "limits": "There is no silicon channel, gate metal or fixed charge, and the layer was put at the interface by hand. The potentials have no explicit long-range electrostatics. PET-MAD's energies favour large dipoles more than r²SCAN's do, so it probably exaggerates differences between layers. The slab's free faces can set its gap. The melt's height is fixed by an assumed volume for each oxide, which the added thickness mostly repeats.", "note": "This is one small glass. Its step scatters from glass to glass by 0.6 to 1.2 V, depending on the layer, so only the mean of many is a prediction. A state's shares are as the DFT code divides it among the atoms, and another division would give other shares.", "zero_of_the_shifts": "The blank only adds HfO₂ to HfO₂, which should shift nothing, yet its vacuum step lies 0.26 ± 0.05 V from that of the stack with no layer, for an unknown cause. So the zero of these shifts is unsure by about that much, and those from the blank were mostly more negative than the measured ones. This layer's mean shift is negative from the blank and positive from the stack with no layer, so the calculation doesn't show which way it moves a threshold.", "threshold_shift_of_all_cells_V": {"mean": -0.247, "standard_error": 0.063, "cells": 122, "mean_from_the_stack_with_no_layer": 0.011}, "r2SCAN": {"vacuum_step_hafnia_less_silica_eV": 0.11, "slab_gap_eV": 2.72, "highest_filled_state_shares": {"Si": 0.0, "O": 0.95, "Hf": 0.05, "Nb": 0.0, "B": 0.0}, "lowest_empty_state_shares": {"Si": 0.03, "O": 0.31, "Hf": 0.0, "Nb": 0.65, "B": 0.0}, "threshold_shift_V": -1.072, "largest_force_left_eV_per_angstrom": 0.086, "dopants": {"B": {"effective_coordination_number": 2.97, "oxygen_bond_angstrom": 1.373, "share_of_its_oxygens_on_Si": 0.17, "share_of_its_oxygens_on_Hf": 0.67}, "Nb": {"effective_coordination_number": 4.94, "oxygen_bond_angstrom": 1.933, "share_of_its_oxygens_on_Si": 0.28, "share_of_its_oxygens_on_Hf": 0.48}}, "Si_O_Si_bridges": 44, "oxygens_on_one_Si": 8, "O_O_bonds": 0}, "structure_from_the_learned_potentials": {"cell_angstrom": [10.5, 10.5, 29.0], "elements": "Si O Si O O Si Si O Si O O O O Si O Si O O O O Si O Si O O Si Si Si O O O O Si O O Si O O O Si O O O Si O Si O O O O O O O Si Si O O O O O O O Si Si Si O Si O O Si O O Hf Hf Hf Hf Hf O O O Hf Hf O Hf Hf O O O O O O Hf O O O O O O Hf Hf O Hf O O O O O O Hf O O O Hf O Hf O Hf Hf O O O O O Hf O Hf O O O O O Hf Hf O Hf Hf O O O O O O O O O O O Nb O O B O Nb O O Nb Nb O O Nb O O O B O O O O Nb O", "tags": "11110010100100000000010111100001010100101010001010110011000111111111001122212222211122112112121211111212111212122212112122121212122112212111212211111111111111111111111111", "positions_angstrom": [[7.177, 4.804, 8.932], [4.506, 3.315, 12.187], [2.939, 1.241, 10.732], [5.284, 9.211, 13.443], [0.617, 8.298, 5.568], [5.634, 7.336, 8.248], [5.738, 4.238, 11.65], [6.863, 6.361, 8.698], [9.67, 8.454, 11.39], [8.092, 10.269, 7.644], [0.619, 5.64, 5.703], [4.888, 7.802, 9.599], [3.835, 1.949, 5.077], [0.667, 4.243, 6.533], [4.625, 6.351, 7.422], [8.202, 0.136, 6.049], [4.425, 3.103, 7.319], [7.179, 9.641, 5.238], [0.771, 4.534, 8.132], [8.822, 2.155, 8.278], [4.677, 1.736, 8.157], [6.047, 4.232, 10.022], [8.435, 2.931, 6.911], [2.49, 8.714, 9.298], [7.069, 3.763, 12.405], [2.905, 3.366, 12.625], [5.066, 0.26, 12.938], [1.352, 7.004, 6.164], [7.817, 1.752, 5.926], [5.42, 7.312, 5.076], [9.778, 3.491, 6.211], [10.448, 8.991, 10.087], [3.579, 0.453, 5.72], [8.856, 1.82, 12.115], [2.006, 3.444, 6.101], [3.341, 7.565, 9.998], [9.753, 10.49, 5.569], [1.272, 7.04, 7.797], [1.067, 0.917, 15.5], [5.799, 8.831, 5.642], [6.478, 0.688, 12.248], [2.869, 7.014, 5.615], [3.825, 0.401, 11.858], [7.788, 0.97, 8.692], [6.238, 1.427, 8.481], [0.658, 9.84, 6.065], [8.585, 4.771, 9.721], [2.009, 0.063, 5.511], [0.404, 5.909, 10.249], [0.725, 9.852, 7.674], [8.012, 0.423, 10.137], [8.61, 9.54, 12.058], [3.978, 0.544, 7.298], [3.627, 3.347, 5.923], [9.448, 5.54, 10.846], [1.689, 0.466, 10.031], [5.976, 8.555, 7.235], [4.214, 4.76, 5.324], [7.401, 4.099, 7.434], [2.217, 2.522, 11.431], [8.859, 7.041, 11.163], [3.939, 1.777, 9.588], [8.587, 3.311, 12.714], [1.318, 5.851, 8.925], [7.982, 0.514, 11.726], [5.318, 5.735, 12.233], [1.182, 9.652, 9.228], [9.538, 4.487, 12.094], [4.566, 9.791, 5.159], [4.319, 6.324, 5.819], [2.602, 4.993, 12.666], [2.811, 6.075, 9.566], [6.95, 4.464, 22.392], [9.537, 2.711, 23.491], [4.286, 9.713, 23.484], [3.818, 8.236, 16.519], [9.539, 9.71, 23.488], [8.39, 0.964, 23.916], [5.54, 6.212, 21.908], [2.819, 6.213, 22.103], [1.703, 4.464, 22.395], [4.6, 6.217, 19.473], [1.486, 4.478, 20.282], [0.479, 2.763, 19.723], [9.536, 6.21, 23.49], [5.581, 4.466, 23.867], [2.386, 9.403, 15.551], [6.85, 4.271, 20.285], [0.33, 7.966, 23.857], [1.023, 8.004, 20.157], [9.184, 1.366, 16.865], [1.703, 7.964, 22.387], [3.935, 9.635, 18.029], [8.389, 4.464, 23.919], [5.605, 8.53, 15.717], [0.33, 4.459, 23.865], [8.391, 6.64, 17.073], [1.579, 0.931, 20.197], [2.968, 0.875, 18.46], [10.277, 10.107, 16.489], [4.206, 0.939, 20.041], [6.952, 7.959, 22.389], [1.231, 10.158, 18.006], [2.816, 2.716, 22.107], [6.779, 0.983, 20.209], [2.341, 2.788, 14.002], [3.742, 6.747, 17.751], [0.292, 2.706, 21.909], [5.458, 2.746, 19.763], [8.071, 6.21, 22.097], [6.85, 8.243, 20.312], [5.537, 2.722, 21.907], [6.953, 0.964, 22.389], [2.816, 9.714, 22.095], [0.248, 9.865, 19.746], [5.579, 0.965, 23.856], [7.855, 0.831, 18.505], [5.229, 9.603, 19.841], [8.39, 7.956, 23.916], [4.227, 4.262, 19.668], [8.065, 2.715, 22.102], [3.14, 7.967, 23.914], [6.637, 9.687, 18.259], [4.287, 2.715, 23.493], [4.153, 8.003, 20.193], [1.7, 0.963, 22.389], [6.738, 1.189, 16.361], [3.14, 0.962, 23.914], [8.9, 6.611, 19.554], [0.288, 9.715, 21.903], [5.58, 7.964, 23.86], [7.678, 7.934, 18.548], [7.894, 4.849, 18.692], [3.139, 4.467, 23.924], [4.288, 6.214, 23.493], [0.329, 6.118, 19.744], [5.539, 9.709, 21.9], [6.359, 6.292, 18.521], [4.704, 2.03, 17.887], [1.606, 2.501, 17.94], [0.295, 6.209, 21.91], [10.289, 8.094, 15.904], [0.33, 0.959, 23.863], [8.062, 9.711, 22.107], [0.624, 6.304, 17.756], [3.194, 7.723, 11.621], [7.306, 8.093, 14.123], [9.218, 8.224, 14.202], [9.216, 9.443, 18.298], [4.87, 1.216, 14.238], [2.261, 0.226, 15.654], [7.263, 2.846, 18.234], [3.703, 6.474, 12.928], [9.501, 6.291, 14.47], [9.562, 1.159, 19.628], [5.077, 2.079, 15.977], [9.979, 6.008, 16.294], [8.812, 4.288, 16.788], [3.203, 1.064, 16.23], [8.02, 2.758, 16.031], [8.753, 3.062, 14.317], [3.616, 3.629, 16.108], [6.269, 3.499, 15.567], [6.083, 8.631, 14.455], [9.158, 9.993, 14.811], [0.766, 4.41, 15.84], [0.022, 8.217, 12.756], [3.599, 7.001, 14.627], [1.925, 3.008, 15.932], [9.669, 4.192, 19.352]]}, "structure_after_r2SCAN": {"cell_angstrom": [10.5, 10.5, 29.0], "elements": "Si O Si O O Si Si O Si O O O O Si O Si O O O O Si O Si O O Si Si Si O O O O Si O O Si O O O Si O O O Si O Si O O O O O O O Si Si O O O O O O O Si Si Si O Si O O Si O O Hf Hf Hf Hf Hf O O O Hf Hf O Hf Hf O O O O O O Hf O O O O O O Hf Hf O Hf O O O O O O Hf O O O Hf O Hf O Hf Hf O O O O O Hf O Hf O O O O O Hf Hf O Hf Hf O O O O O O O O O O O Nb O O B O Nb O O Nb Nb O O Nb O O O B O O O O Nb O", "tags": "11110010100100000000010111100001010100101010001010110011000111111111001122212222211122112112121211111212111212122212112122121212122112212111212211111111111111111111111111", "positions_angstrom": [[7.201, 4.813, 8.929], [4.547, 3.352, 12.11], [2.934, 1.274, 10.726], [5.288, 9.312, 13.494], [0.617, 8.298, 5.568], [5.634, 7.336, 8.248], [5.791, 4.284, 11.653], [6.863, 6.361, 8.698], [9.697, 8.454, 11.348], [8.092, 10.269, 7.644], [0.619, 5.64, 5.703], [4.893, 7.82, 9.589], [3.835, 1.949, 5.077], [0.667, 4.243, 6.533], [4.625, 6.351, 7.422], [8.202, 0.136, 6.049], [4.425, 3.103, 7.319], [7.179, 9.641, 5.238], [0.771, 4.534, 8.132], [8.822, 2.155, 8.278], [4.677, 1.736, 8.157], [6.09, 4.253, 10.022], [8.435, 2.931, 6.911], [2.492, 8.718, 9.292], [7.12, 3.776, 12.389], [2.956, 3.434, 12.551], [5.088, 0.332, 12.91], [1.352, 7.004, 6.164], [7.817, 1.752, 5.926], [5.42, 7.312, 5.076], [9.778, 3.491, 6.211], [10.434, 8.999, 10.028], [3.579, 0.453, 5.72], [8.869, 1.812, 12.062], [2.006, 3.444, 6.101], [3.348, 7.576, 10.002], [9.753, 10.49, 5.569], [1.272, 7.04, 7.797], [1.225, 1.194, 15.471], [5.799, 8.831, 5.642], [6.482, 0.673, 12.143], [2.869, 7.014, 5.615], [3.818, 0.454, 11.862], [7.788, 0.97, 8.692], [6.238, 1.427, 8.481], [0.658, 9.84, 6.065], [8.632, 4.802, 9.667], [2.009, 0.063, 5.511], [0.438, 5.937, 10.241], [0.725, 9.852, 7.674], [8.054, 0.382, 10.106], [8.62, 9.522, 12.035], [3.978, 0.544, 7.298], [3.627, 3.347, 5.923], [9.481, 5.552, 10.818], [1.691, 0.482, 10.026], [5.976, 8.555, 7.235], [4.214, 4.76, 5.324], [7.401, 4.099, 7.434], [2.237, 2.598, 11.364], [8.878, 7.043, 11.135], [3.942, 1.78, 9.577], [8.643, 3.31, 12.663], [1.339, 5.853, 8.92], [8.002, 0.501, 11.691], [5.372, 5.772, 12.25], [1.189, 9.664, 9.226], [9.591, 4.474, 12.028], [4.566, 9.791, 5.159], [4.319, 6.324, 5.819], [2.66, 5.06, 12.619], [2.835, 6.084, 9.549], [7.198, 4.701, 22.28], [9.786, 2.948, 23.378], [4.535, 9.95, 23.371], [3.814, 8.37, 16.566], [9.788, 9.947, 23.376], [8.639, 1.201, 23.804], [5.789, 6.449, 21.795], [3.068, 6.45, 21.991], [1.952, 4.701, 22.282], [4.847, 6.412, 19.519], [1.709, 4.718, 20.161], [0.7, 3.006, 19.639], [9.785, 6.446, 23.378], [5.83, 4.703, 23.755], [2.309, 9.586, 15.589], [7.077, 4.494, 20.164], [0.579, 8.203, 23.744], [1.256, 8.232, 20.029], [9.337, 1.463, 16.744], [1.952, 8.201, 22.275], [4.083, 9.812, 17.988], [8.638, 4.701, 23.806], [5.598, 8.638, 15.766], [0.578, 4.696, 23.752], [8.513, 6.669, 17.015], [1.806, 1.169, 20.097], [3.177, 1.094, 18.389], [10.505, 10.241, 16.403], [4.44, 1.16, 19.943], [7.201, 8.196, 22.276], [1.422, 10.404, 17.932], [3.065, 2.953, 21.995], [7.005, 1.201, 20.109], [2.445, 2.831, 13.922], [3.864, 6.928, 17.819], [0.54, 2.943, 21.796], [5.69, 2.965, 19.662], [8.32, 6.447, 21.984], [7.101, 8.474, 20.203], [5.786, 2.959, 21.795], [7.202, 1.201, 22.277], [3.065, 9.951, 21.983], [0.459, 10.093, 19.658], [5.828, 1.202, 23.743], [8.09, 0.994, 18.432], [5.45, 9.818, 19.745], [8.639, 8.193, 23.804], [4.444, 4.454, 19.621], [8.314, 2.952, 21.99], [3.388, 8.204, 23.802], [6.843, 9.883, 18.141], [4.536, 2.952, 23.381], [4.396, 8.232, 20.155], [1.949, 1.2, 22.277], [6.872, 1.346, 16.232], [3.388, 1.199, 23.802], [9.124, 6.833, 19.443], [0.537, 9.952, 21.791], [5.829, 8.201, 23.748], [7.87, 8.11, 18.438], [8.122, 5.053, 18.561], [3.388, 4.704, 23.812], [4.537, 6.451, 23.38], [0.548, 6.358, 19.623], [5.788, 9.946, 21.788], [6.538, 6.506, 18.479], [4.877, 2.268, 17.774], [1.819, 2.73, 17.836], [0.544, 6.446, 21.798], [10.286, 8.243, 15.865], [0.579, 1.196, 23.75], [8.311, 9.948, 21.994], [0.776, 6.515, 17.609], [3.232, 7.75, 11.618], [7.383, 8.366, 14.249], [9.299, 8.416, 14.142], [9.433, 9.637, 18.225], [4.986, 1.37, 14.142], [2.369, 0.433, 15.625], [7.473, 3.018, 18.11], [3.757, 6.532, 12.949], [9.603, 6.47, 14.382], [9.786, 1.382, 19.532], [5.22, 2.26, 15.87], [10.125, 6.116, 16.175], [9.083, 4.382, 16.692], [3.398, 1.185, 16.153], [8.166, 2.888, 15.975], [8.9, 3.113, 14.245], [3.794, 3.788, 15.917], [6.458, 3.669, 15.482], [6.105, 8.792, 14.526], [9.494, 10.197, 14.627], [0.972, 4.616, 15.674], [0.103, 8.271, 12.666], [3.606, 7.11, 14.628], [2.077, 3.178, 15.846], [9.88, 4.41, 19.257]]}, "run_times": ["melt and quench of 2 cells with the learned potential PET-MAD, 64 runs (170 atoms): 2,084 to 5,626 s each on 4 vCPUs (AMD EPYC, Intel Xeon).", "r²SCAN relaxation, 126 runs (170 atoms): 123 to 1,141 s each on 16 vCPUs (AMD EPYC, Intel Xeon).", "HSE06 single point, 4 runs (170 atoms): 560 to 1,243 s each on 16 vCPUs (Intel Xeon)."]}